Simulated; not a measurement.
{"formula": "Cu2ZnSiTe3S", "space_group": "Cm", "property": "point defect", "of": {"defect": "F on Te's site", "site": ["Te", "2a", 0.6222, 0, 0.2084]}, "method": {"name": "r²SCAN supercell at one k-point, searched from several starting structures in PBEsol, corrected for its size, and set against HSE06's band edges", "program": "VASP 6.6.1, with our DFT code for the band edges and the permittivity, and pydefect 0.10.1 for the correction", "known_error": "Twenty donors' levels were 0.15 eV from measured ones on average, but the seven deeper than 0.1 eV were 0.4 off and the worst 1.4; formation energies were 0.5 eV off for Schottky and Frenkel pairs, nearly all in halides, and a like calculation of neutral oxygen vacancies was 0.8 eV off."}, "notes": ["Charges from +1 to −1 were calculated, in a supercell of 48 atoms whose images lie 10.8 Å apart. There, at one mean-value k-point, away from Γ, VASP relaxed twelve defect structures with PBEsol, and then, with r²SCAN, the best at each charge that the defect held. A relaxation stops, often at its first step in the second functional, once it is predicted to gain under 4 meV more in the first or 8 meV in the second, and that gain is counted. One that runs out of steps may have up to 50 meV left. The size correction (after Kumagai and Oba) uses a static permittivity of 11.8 to 12.3 by axis. Of two sites it is on the one that is lowest at a charge of +1, by 0.14 eV in PBEsol. Its other charges were started only there, and on another site its levels may differ.", "F₂ is taken as no richer than at 1000 K and 1 bar, and all else is at 0 K.", "Only the nearest neighbours are listed, so longer bonds may be left out.", "The remaining notes are on the crystal's structure and ground state.", "r²SCAN puts Cu's and Ag's filled d levels too high, so such a compound's gap is typically 0.6 to 1.1 eV too narrow, and can close."], "caution": "Some of these results are doubtful; see the notes after them.", "structure": {"cell": {"a": 8.15, "b": 8.236, "c": 7.008, "beta": 124.71}, "sites": [["Cu", "4b", 0, 0.2234, 0], ["Zn", "2a", 0.4683, 0, 0.4627], ["Si", "2a", 0.0046, 0, 0.4626], ["Te", "2a", 0.6222, 0, 0.2084], ["Te", "4b", 0.12, 0.2422, 0.7334], ["S", "2a", 0.1074, 0, 0.2331]], "relaxed_in": "r²SCAN", "starting_structure": "a calculated one from the Open Quantum Materials Database"}, "values": {"host_band_gap_eV": 1.11, "stable_charges": [1, 0], "transition_levels": [{"charges": "+1/0", "above_valence_band_eV": 1.08, "below_conduction_band_eV": 0.02, "kind": "shallow donor"}], "formation_energy_with_fermi_level_at_valence_band_top_eV": {"+1": 1.01, "0": 2.09, "-1": 3.2}, "formation_energy_with_fermi_level_in_mid_gap_eV": 1.56, "growth_for_these_energies": {"favours_the_defect": "most", "chemical_potentials_from_elements_at_0_K_eV": {"F": -4.18, "Te": -0.18}, "in_equilibrium_with": ["the phases into which the crystal would decompose, in its place", "solid Cu₄Si from our own calculations", "solid SiS₂ from the Materials Project", "solid ZnTe from the Materials Project", "solid Cu₃SiTe₄ from Alexandria", "solid Cu₂ZnSiS₄ from the Materials Project", "solid SiF₄ from the Materials Project"]}}, "ground_state": {"method": "r²SCAN", "program": "our DFT code", "energy_above_hull_meV_per_atom": 48, "magnetic_order": "none"}, "notes_on_the_results": {"notes": ["Aligned by the mean electrostatic potential, HSE06's valence-band top lies 0.45 eV below r²SCAN's, and its conduction-band bottom 0.09 eV above r²SCAN's, whose gap is 0.56 eV with the supercell's settings. These values leave out spin–orbit coupling, which narrows the ground state's gap by 0.06 eV. Unless it is said below, a deep level stays put while those edges move, so its depth changes by that edge's shift.", "The level (+1/0) is shallow: no deeper state of its electron was found by a search that began in PBEsol, and a hydrogen-like model with a calculated band mass of 0.26 free-electron masses binds it by roughly 0.024 eV. No negative state was found to be stable in the gap (though −1 misses by under 0.01 eV).", "At a charge of +1, it has 1 Si at 1.61 Å, where Te had 1 Si at 2.56 Å, 2 Cu at 2.58 Å and 1 Zn at 2.70 Å (of which 2 Cu are now 3.64 to 3.71 Å away and 1 Zn is now 4.00 Å away), and lies 1.1 Å off the site.", "At a charge of −1 it or the atoms near it can rearrange, but the best such structure that was found misses being stable by 0.00 eV where it comes nearest: it has 1 Zn at 1.90 Å and 1 Cu at 2.15 Å, where Te had 1 Si at 2.56 Å, 2 Cu at 2.58 Å and 1 Zn at 2.70 Å (of which 1 Cu is now 3.77 Å away and 1 Si is now 3.19 Å away), and lies 1.2 Å off the site.", "These energies put the crystal 48 meV per atom above its competing phases of other formulas, so it is taken as level with them, which narrows the chemical potentials' range or fixes them."]}, "run_times": {"this_property": ["Our DFT code, r²SCAN single point (8 atoms, 60 k-points): 8 s on 4 vCPUs (Intel Xeon 6975P-C).", "Our DFT code, HSE06 single point with band energies (8 atoms, 75 k-points, bands at 3 k-points): 1.8 min on 16 vCPUs (AMD EPYC).", "Our DFT code, r²SCAN single point with band energies (8 atoms, 100 k-points, bands at 4 k-points): 17 s on 4 vCPUs (Intel Xeon Platinum 8488C).", "Our DFT code, r²SCAN DFPT Γ-point phonons, permittivity and Born charges with their ground state (8 atoms, 200 k-points, further k-points of its own for the field's response): 2.2 min on 16 vCPUs (AMD EPYC).", "pydefect, finite-size charge corrections, 11 runs: 2 to 3 s each on 4 vCPUs, summing to 25 s.", "Its runs, timed or not, include those on the perfect crystal, and any on an element, but not those behind its hull of competing phases."]}}